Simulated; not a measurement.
{"formula": "Cu2CoSnS4", "space_group": "I-42m", "property": "lattice thermal conductivity", "of": {"temperature_K": 600}, "method": {"name": "the phonons' Boltzmann equation with three-phonon, four-phonon and isotope scattering but none by spins, and wave-like tunnelling between branches, on forces from r²SCAN", "program": "The DFT code, phono3py 4.13 and FourPhonon 1.3, with our own scripts for the force constants", "known_error": "In our test of r²SCAN near 300 K on 7 crystals with such strongly damped phonons, it was typically a factor of 1.4 from the measured value, and mostly too low. None of those was a metal or a magnet, or held hydrogen."}, "notes": ["The conductivity is a mean over directions, for the perfect lattice as it is at 0 K, whether or not that survives to this temperature.", "The force constants were fitted to the forces in 68 randomly displaced supercells, with Born charges found by perturbation theory with PBEsol+U, on the crystal as relaxed in that, with a U of 3.32 eV on Co.", "The strongest bonds set the cubic forces' share, which says little of a loosely held atom.", "The carriers' medians are weighted by the heat that each mode carries, and that of the free path needn't be the product of the other two. These medians follow whichever modes still carry the heat, so more scattering can raise them.", "Branches are counted from the lowest at each wavevector.", "The phonons' mesh has 1,210 wavevectors, and a listed mode's share of the heat is that of all its equivalent wavevectors together. The modes nearest Γ also stand for the longer waves that the mesh misses, so their shares, and those of the lowest frequencies, depend on the mesh. The four-phonon rates are sampled at random, so the lifetime and share of a mode that is scattered mostly that way can be far off.", "Tunnelling between branches is in the conductivity, and is left out of the shares of the heat and of the medians.", "The grains' walls are taken to scatter every phonon. The values by axis within one grain have the bulk crystal's tunnelling.", "The heat capacity and the diffusivity too are the vibrations' alone.", "Wavevectors q are in the reciprocal axes of the conventional cell.", "The values leave out spin–orbit coupling.", "The remaining notes are on the crystal's structure and ground state.", "r²SCAN can choose the wrong magnetic order, or give one to a crystal that really has none."], "caution": "Some of these results are doubtful; see the notes after them.", "values": {"conductivity_W_per_m_K": 4.4, "conductivity_by_axis_W_per_m_K": {"a": 4.5, "b": 4.5, "c": 4.1}, "isotopically_pure_conductivity_W_per_m_K": 4.4, "conductivity_in_100_nm_grains_W_per_m_K": 2.5, "conductivity_by_axis_within_one_100_nm_grain_W_per_m_K": {"a": 2.6, "b": 2.6, "c": 2.3}, "frequency_below_which_heat_is_carried_in_100_nm_grains_cm-1": {"50%": 50, "90%": 92}, "percent_of_heat_by_the_lowest_three_branches_in_100_nm_grains": 82, "lattice_thermal_diffusivity_mm2_per_s": 2.1, "isochoric_heat_capacity_MJ_per_m3_K": 2.08, "heat_carriers": {"median_free_path_nm": 68, "median_speed_km_per_s": 2.4, "median_lifetime_ps": 26, "percent_of_heat_capacity_that_carries_half_the_heat": 0.59}, "frequency_below_which_heat_is_carried_cm-1": {"50%": 42, "90%": 76}, "percent_of_heat_by_frequency_cm-1": {"0 to 20": 15, "20 to 30": 19, "30 to 40": 14, "40 to 50": 20, "50 to 60": 13, "60 to 70": 7, "70 to 80": 4, "80 to 90": 3, "90 to 100": 2, "over 100": 5}, "percent_of_heat_by_branch": {"1": 38, "2": 30, "3": 22, "4": 2, "5": 2, "6": 2, "7 to 24": 5}, "modes_that_carry_the_most_heat": [{"branch": 3, "at": "q = (1/11, 0, 0)", "equivalent_wavevectors": 4, "frequency_cm-1": 27, "speed_km_per_s": 4.7, "lifetime_ps": 68, "percent_of_heat": 5.5}, {"branch": 3, "at": "q = (1/11, 0, 1/5)", "equivalent_wavevectors": 8, "frequency_cm-1": 42, "speed_km_per_s": 4.8, "lifetime_ps": 27, "percent_of_heat": 4.2}, {"branch": 1, "at": "q = (1/11, 0, 1/5)", "equivalent_wavevectors": 8, "frequency_cm-1": 17, "speed_km_per_s": 2.0, "lifetime_ps": 140, "percent_of_heat": 4.1}, {"branch": 2, "at": "q = (1/11, 0, 0)", "equivalent_wavevectors": 4, "frequency_cm-1": 18, "speed_km_per_s": 3.1, "lifetime_ps": 100, "percent_of_heat": 3.5}, {"branch": 1, "at": "q = (1/11, 0, 0)", "equivalent_wavevectors": 4, "frequency_cm-1": 17, "speed_km_per_s": 3.0, "lifetime_ps": 83, "percent_of_heat": 2.7}, {"branch": 2, "at": "q = (1/11, 0, 1/5)", "equivalent_wavevectors": 8, "frequency_cm-1": 26, "speed_km_per_s": 3.0, "lifetime_ps": 43, "percent_of_heat": 2.7}, {"branch": 3, "at": "q = (1/11, 1/11, 0)", "equivalent_wavevectors": 4, "frequency_cm-1": 42, "speed_km_per_s": 5.0, "lifetime_ps": 32, "percent_of_heat": 2.6}, {"branch": 3, "at": "q = (0, 0, 1/5)", "equivalent_wavevectors": 2, "frequency_cm-1": 29, "speed_km_per_s": 4.6, "lifetime_ps": 49, "percent_of_heat": 2.2}], "heat_capacity_weighted_anharmonic_linewidth_percent_of_frequency": 4.3, "that_linewidth_without_four_phonon_scattering_percent": 2.8, "cubic_forces_at_classical_thermal_displacements_percent_of_harmonic": 30, "four_phonon_percent_of_heat_carrying_phonons_scattering": 26, "tunnelling_percent_of_conductivity": 4}, "structure": {"cell": {"a": 5.382, "c": 10.712}, "sites": [["Cu", "4d", 0, 0.5, 0.25], ["Co", "2a", 0, 0, 0], ["Sn", "2b", 0, 0, 0.5], ["S", "8i", 0.2369, 0.2369, 0.1315]], "relaxed_in": "r²SCAN", "starting_structure": "a measured one from the Crystallography Open Database"}, "measured": ["The measured thermal conductivity of the lattice is 4.2 W/(m K), at 298 K, from the thermal diffusivity, on a polycrystal (Parashchuk et al., Chemistry of Materials, 2023).", "Defects scatter too, so a real sample's value tends to lie below a perfect crystal's."], "ground_state": {"method": "r²SCAN", "program": "dft", "energy_above_hull_meV_per_atom": 0, "magnetic_order": "antiferromagnetic"}, "notes_on_the_results": {"notes": ["The forces are those of the antiferromagnetic state that was calculated, at 0 K. Its spins then have less symmetry than the crystal, so the fit averages the force constants over their domains, and misses the harmonic forces by 1.0%. Heat that the spins carry is left out, and so is their scattering of phonons. That scattering would lower the lattice's part, above all where the spins are disordered. In our test at 300 K, MnF₂, MnO and MnTe, and NiO and Fe₂O₃ with a U, came out at 0.7 to 1.4 times their measured conductivities, but Cr₂O₃ at 3.4 times.", "The conductivity would be 36% higher without four-phonon scattering, and unchanged in the relaxation-time approximation.", "Our own correction for the longest sound waves, which phono3py's mesh samples poorly, gives 14% of the conductivity.", "Tunnelling isn't calculated again for the mean values without four-phonon scattering, with one isotope of each element and in grains, but is held at 0.19 W/(m K).", "By the fitted force constants, the lowest optical mode at Γ is 83 cm⁻¹, moving the atoms mostly perpendicular to c, with 48% of its kinetic energy on Cu, 27% on Sn and 16% on S; and the lowest mode of the waves that double the cell, at q = (1/2, 1/2, 0), is 60 cm⁻¹, moving the atoms mostly perpendicular to c, with 77% of its kinetic energy on Cu and 23% on S.", "At 600 K its phonons are strongly damped. Heat then also shifts their frequencies, which is left out, and can change the value by a third or more.", "A separate calculation of its harmonic spectrum, by frozen waves, found no imaginary mode at its own wavevectors.", "The remaining notes are on the crystal's structure and ground state.", "Without a U, the gap in r²SCAN of a compound with moments on an open d shell can be several times too narrow."]}, "run_times": {"this_property": ["Drawing of randomly displaced supercells: 2 s on 4 vCPUs (AMD EPYC).", "r²SCAN single point, 59 runs (spin-polarised): from 14 s (48 atoms, 6 k-points) to 3.3 min (80 atoms, 2×2×2 k-mesh) on 16 vCPUs, summing to 53 min.", "r²SCAN single point, 4 runs (2×2×2 k-mesh, spin-polarised): from 57 s (48 atoms) to 2.2 min (80 atoms) on 4 vCPUs (AMD EPYC), summing to 5.6 min.", "r²SCAN single point, 9 runs (spin-polarised): from 4 s (64 atoms, 6 k-points) to 5 s (80 atoms, 12 k-points) on one H100 GPU, summing to 38 s.", "PBEsol+U single point, 4 runs (16 atoms, spin-polarised): from 13 s (25 k-points, light settings) to 37 s (30 k-points) on 4 vCPUs, summing to 81 s.", "PBEsol+U single point, 2 runs (16 atoms, spin-polarised): 12 s (144 k-points) and 18 s (192 k-points) on 16 vCPUs (AMD EPYC).", "PBEsol+U search for the lowest filling of the orbitals, 2 runs (16 atoms, 15 k-points, spin-polarised, light settings): 19 to 23 s each on 4 vCPUs.", "PBEsol+U relaxation (16 atoms, 64 k-points, spin-polarised, 5 steps): 17 s on 16 vCPUs (AMD EPYC).", "PBEsol+U single point with band energies, 2 runs (16 atoms, 144 k-points, spin-polarised): 23 s (bands at 21 k-points) and 38 s (bands at 142 k-points) on 16 vCPUs.", "PBEsol+U DFPT permittivity and Born charges with their ground state (16 atoms, 144 k-points, spin-polarised): 12 min on 32 vCPUs (AMD EPYC).", "phono3py and FourPhonon, phonon Boltzmann transport with three-phonon scattering and randomly sampled four-phonon processes, after a fit of force constants to given forces (8 atoms, 1,210 three-phonon q-points): 2.8 min on 16 vCPUs (AMD EPYC).", "Together these used 22 vCPU-hours and 38 s of an H100."]}}